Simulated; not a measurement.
{"formula": "Rb2TlNpBr6", "space_group": "P2_1/c", "property": "refractive index and optical absorption", "method": {"name": "r²SCAN+rVV10 by independent particles, moved to HSE06's gap, without excitons, local fields, phonons or spin–orbit coupling", "program": "dft", "known_error": "We have no test on magnets, and in our tests on 54 other crystals with direct gaps over 1.2 eV, it missed the refractive index measured below the gap by 3% on average."}, "notes": ["In a magnet one shift for all transitions is crude, and those within an ion's own shell, which colour many such crystals, are missing. With Tl and Np, spin–orbit coupling could lower the edge by anything from almost nothing to about 1.2 eV, and no value from this spectrum is corrected for that. If p, d or f levels of Tl and Np form a band edge, spin–orbit coupling mixes them, which can brighten a weak or forbidden transition, though not one that parity forbids, and can shrink the spread between polarisations. r²SCAN+rVV10 misplaces the f levels of Np, so the transitions from or to them are unreliable.", "Spin–orbit coupling, which is left out, splits a partly filled f shell, and may change the gap and this spectrum markedly.", "The onsets share the error of HSE06's gap. We have no test on such magnets, and in our tests on four magnetic dioxides of actinides HSE06 missed the measured gap by 0.3 eV on average.", "Coordinates of k are in the reciprocal axes of the conventional cell.", "The remaining notes are on the crystal's structure and ground state.", "A partly filled 5f shell has several states in r²SCAN, and a calculation can end in one that is up to 0.1 eV per atom above the lowest, with another gap and another ranking of the magnetic orders.", "The ground state's moments on neptunium are the spins alone, without the orbital moments that spin–orbit coupling brings. The real moments on neptunium, and their order, may be quite different, or they may vanish.", "r²SCAN puts the filled 5f levels of neptunium too high and the empty ones too low, so the real gap may be much wider than r²SCAN's, as it was by 1.5 to 2 eV in our tests of three dioxides.", "With spin–orbit coupling a gap in r²SCAN+rVV10 is usually too narrow, so it needn't be nearer the real one than the gap without.", "r²SCAN+rVV10 can choose the wrong magnetic order, or give one to a crystal that really has none."], "caution": "Some of these results are doubtful; see the notes after them.", "values": {"refractive_index_at_long_wavelengths": 1.76, "electronic_permittivity": 3.11, "refractive_index_at_589_nm": 1.8, "refractive_index_at_589_nm_by_polarisation": {"at 28° from a": 1.78, "at 59° from c": 1.8, "along b": 1.82}, "birefringence_at_long_wavelengths": 0.032, "birefringence_at_589_nm": 0.037, "abbe_number": 31, "onset_of_direct_absorption_at_1_per_μm_eV": 4.47, "onset_above_band_gap_eV": 0.83, "onset_of_direct_absorption_at_10_per_μm_eV": 4.75, "direct_absorption_at_589_nm_per_μm": 0, "efficiency_of_an_ideal_solar_cell_0.5_μm_thick_by_direct_absorption_percent": 0.1}, "structure": {"cell": {"a": 7.646, "b": 8.715, "c": 13.314, "beta": 121.83}, "sites": [["Rb", "4e", 0.2042, 0.0952, 0.7495], ["Tl", "2a", 0, 0, 0], ["Np", "2d", 0.5, 0, 0.5], ["Br", "4e", 0.1337, 0.1688, 0.4456], ["Br", "4e", 0.2808, 0.7101, 0.4347], ["Br", "4e", 0.3963, 0.0515, 0.2609]], "relaxed_in": "r²SCAN+rVV10", "starting_structure": "a calculated one from the Alexandria database"}, "ground_state": {"method": "r²SCAN+rVV10", "program": "dft", "energy_above_hull_meV_per_atom": 44, "magnetic_order": "ferromagnetic", "kind_of_order_is_decided_in_this_method": false}, "notes_on_the_results": {"notes": ["Every transition is moved up by 1.82 eV, which makes the least direct gap 3.73 eV, as in HSE06. The band gap in HSE06 is 3.64 eV, and without phonons nothing is absorbed between the two.", "The transition across r²SCAN+rVV10's least direct gap, at the zone-boundary point k = (0, 0.5, 0.5), is forbidden or nearly so: its Kane energy 2|p|²/m is under 0.01 eV. The first transition at that point whose mean Kane energy is 1 eV or more lies 2.50 eV higher.", "Direct absorption that is under 1 per μm, but can still matter in a thick piece, begins at the least direct gap of 3.73 eV.", "Some polarisation reaches 1 per μm at 3.87 eV, but from 4.03 to 4.42 eV none does, and only at 4.58 eV do they all. The first polarisation lies along b and the last at 16° from c, 90° apart. In between, the strongest absorption falls back to 0.00 per μm, at 4.28 eV.", "Up to 11 eV, the mean ε₂, smoothed by 0.1 eV, has peaks of 1.1 at 5.0 eV and 5.4 at 7.7 eV.", "A weaker band lies below the main absorption, and the onset at 1 per μm may be either's.", "The remaining notes are on the crystal's structure and ground state.", "The magnetic order is undecided, since the lowest states are too close to rank with confidence. The spins lie 7.6 Å or more apart and hardly couple, so they would be paramagnetic at all but the lowest temperatures."]}, "run_times": {"this_property": ["HSE06 single point with band energies, 2 runs (20 atoms, 12 k-points, bands at 8 k-points, spin-polarised): 11 to 12 min each on 32 vCPUs (Intel Xeon).", "PBEsol+U single point, 2 runs (20 atoms, 4 k-points, spin-polarised): 26 to 85 s each on 4 vCPUs (Intel Xeon).", "PBEsol+U single point (20 atoms, 4 k-points, spin-polarised): 55 s on 16 vCPUs (Intel Xeon).", "PBEsol+U search for the lowest filling of the orbitals (20 atoms, 4 k-points, spin-polarised, light settings): 6.4 min on 4 vCPUs (Intel Xeon).", "r²SCAN+rVV10 single point with independent-particle optics, 2 runs (20 atoms, 60 k-points, spin-polarised): 5.0 min (1 k-point for the optics, 66 empty bands) and 35 min (151 empty bands, k·p interpolation between the k-points) on 16 vCPUs (Intel Xeon).", "Together these used 23 vCPU-hours."]}}